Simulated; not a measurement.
{"formula": "MnCoSi", "space_group": "P6_3/mmc", "property": "electric field gradients and quadrupole couplings", "method": {"name": "r²SCAN", "program": "dft", "known_error": "In our tests on 74 crystals, none a known magnet or with a U, 83 quadrupole couplings lay typically 10% from the measured ones, but small ones can be far off, and in four salts with nearly degenerate d orbitals Fe's Mössbauer splittings were mostly 1.6 to 3 times too large."}, "notes": ["The gradients are for atoms at rest. Vzz is the tensor's principal value of largest size. A coupling is the size of eQVzz/h, for the isotope's tabulated quadrupole moment Q (Stone, IAEA, INDC(NDS)-0833, 2021).", "The remaining notes are on the crystal's structure and ground state.", "r²SCAN puts the magnetic metals Cr, Fe and Co too low in energy beside many of their compounds, so one that has been made can seem unstable, most of all where that element is among its competing phases.", "r²SCAN can give a metal moments that are too large, or that the real one lacks, and can choose the wrong order.", "r²SCAN's large moments on Mn made several metals' volumes over 5% too large in our tests."], "caution": "Some of these results are doubtful; see the notes after them.", "values": {"sites": {"Mn": {"Vzz_1e21_V_per_m2": -2.58, "asymmetry": 0.0, "isotope": "55Mn", "quadrupole_coupling_size_MHz": 20.6, "highest_NQR_line_MHz": 6.17}, "Co": {"Vzz_1e21_V_per_m2": 6.58, "asymmetry": 0.0, "Vzz_axis": "along c", "isotope": "59Co", "quadrupole_coupling_size_MHz": 66.9, "highest_NQR_line_MHz": 14.3}, "Si": {"Vzz_1e21_V_per_m2": 5.32, "asymmetry": 0.0}}}, "structure": {"cell": {"a": 3.933, "c": 5.196}, "sites": [["Mn", "2a", 0, 0, 0], ["Co", "2c", "1/3", "2/3", 0.25], ["Si", "2d", "1/3", "2/3", 0.75]], "relaxed_in": "r²SCAN", "starting_structure": "a calculated one from the Open Quantum Materials Database"}, "ground_state": {"method": "r²SCAN", "program": "dft", "energy_above_hull_meV_per_atom": 90, "magnetic_order": "antiferromagnetic"}, "notes_on_the_results": {"notes": ["By Löwdin's projections, Co's d orbitals hold 8.05 electrons, and dxy + dx²−y² − (dxz + dyz)/2 − dz² is +0.04, with z along the axis of Vzz. These counts move charge from anions to cations, so they compare only between sites with like neighbours, and to about 0.03 electron. A positive imbalance makes Vzz more positive, but uneven p orbitals, which aren't counted, often outweigh it.", "At Mn and Si, a coarser mesh of k-points may change the gradient by up to a quarter, or by 0.04 × 10²¹ V/m² where it is small.", "The gradients are those of the magnetic state, whose order, uneven filling of the orbitals or slight distortion can give a site a gradient or an asymmetry that the structure's symmetry forbids. Where it makes a site's atoms differ, the largest is given. Vzz runs from +1.16 to +6.58 at Co and from +4.91 to +5.32 at Si. An NQR line leaves out the hyperfine field of that order, which would split it.", "The remaining notes are on the crystal's structure and ground state.", "The crystal lies 90 meV per atom above another structure of this formula, a measured one (COD 1009071) in space group Pnma."]}, "run_times": {"this_property": ["r²SCAN single point with electric field gradients, 2 runs (12 atoms, spin-polarised): 18 s (845 k-points) and 32 s (1,536 k-points) on 16 vCPUs (AMD EPYC).", "r²SCAN single point (12 atoms, 845 k-points, spin-polarised): 25 s on 16 vCPUs (AMD EPYC).", "Together these used 20 vCPU-minutes."]}}